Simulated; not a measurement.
{"material": "amorphous SiO₂/largely crystalline HfO₂ with an oxide layer of Po", "family": "dipole layers between amorphous silica and largely crystalline hafnia", "design": {"dopant": "Po", "codopant": null, "share": 50}, "added_cations_1e14_per_cm2": {"Po": 7.26}, "method": "Learned potentials made this structure. NEP89 quenched the two films, and PET-MAD relaxed them, and then, with every mass set to 25 u, melted the middle of the stack at 5000 K, held it at 3200 K for 4.5 ps, cooled it to 1400 K in 9 ps and then to 100 K, and relaxed it. r²SCAN at 500 eV (PAW, Γ point, dipole correction) then relaxed it for up to 12 steps, towards 0.12 eV/Å. Atoms tagged 0 stayed where the potentials put them, and those tagged 2 moved as one body. The undoped stacks' and crystalline oxides' values were calculated beforehand in the DFT code, with the same PAW files. A threshold shift is the vacuum step of a blank, which is the same stack with a layer of HfO₂, less this stack's.", "check_against_measurements": "This method missed its check: for six elements, differences between mean shifts were 0.32 V off, where 0.25 was allowed and predicting no change gives 0.44. That supports a large change's direction, and not its size. The other quantities are unchecked. No measured shift was compared for Po.", "limits": "There is no silicon channel, gate metal or fixed charge, and the layer was put at the interface by hand. The potentials have no explicit long-range electrostatics. PET-MAD's energies favour large dipoles more than r²SCAN's do, so it probably exaggerates differences between layers. The slab's free faces can set its gap. The melt's height is fixed by an assumed volume for each oxide, which the added thickness mostly repeats.", "note": "This is one small glass. Its step scatters from glass to glass by 0.6 to 1.2 V, depending on the layer, so only the mean of many is a prediction. A state's shares are as the DFT code divides it among the atoms, and another division would give other shares.", "zero_of_the_shifts": "The blank only adds HfO₂ to HfO₂, which should shift nothing, yet its vacuum step lies 0.26 ± 0.05 V from that of the stack with no layer, for an unknown cause. So the zero of these shifts is unsure by about that much, and those from the blank were mostly more negative than the measured ones.", "threshold_shift_of_all_cells_V": {"mean": -0.785, "standard_error": 0.059, "cells": 126, "mean_from_the_stack_with_no_layer": -0.517}, "r2SCAN": {"vacuum_step_hafnia_less_silica_eV": -0.048, "slab_gap_eV": 1.967, "highest_filled_state_shares": {"O": 0.95, "Si": 0.0, "Hf": 0.05, "Po": 0.0}, "lowest_empty_state_shares": {"O": 0.46, "Si": 0.01, "Hf": 0.02, "Po": 0.52}, "threshold_shift_V": -0.836, "largest_force_left_eV_per_angstrom": 0.316, "dopants": {"Po": {"effective_coordination_number": 3.68, "oxygen_bond_angstrom": 2.085, "share_of_its_oxygens_on_Si": 0.33, "share_of_its_oxygens_on_Hf": 0.54}}, "Si_O_Si_bridges": 43, "oxygens_on_one_Si": 10, "O_O_bonds": 0}, "structure_from_the_learned_potentials": {"cell_angstrom": [10.5, 10.5, 30.0], "elements": "O Si O O O O Si O O O Si O O Si O O Si Si Si O O Si O O O Si Si O Si O O O Si O O Si Si O O Si O Si O Si O O O O Si Si O O Si O O Si O O Si O O O O O O O Si O O O Si O O O Hf O O O O O Hf O O Hf O O Hf O O O Hf O O O Hf O O O Hf O Hf O O O O O O O O O O O Hf O O Hf Hf Hf O O Hf O O Hf Hf Hf Hf Hf Hf Hf O O O Hf Hf Hf O O O O O O Hf O Po O O Po O O O O O O O Po O O O O O Po Po Po O Po Po O", "tags": "010010001011001101110100101100110100100110001000000100100001011101101111112212221112112212212112212111222112122222112122222121222111111121111212111111111111111111111111", "positions_angstrom": [[7.891, 5.193, 6.541], [9.274, 2.949, 9.745], [6.822, 0.282, 8.271], [1.609, 0.13, 8.221], [1.838, 1.677, 10.503], [0.536, 1.276, 6.1], [8.693, 3.921, 7.205], [8.406, 7.182, 8.242], [2.752, 7.956, 10.008], [0.491, 7.145, 8.134], [9.852, 5.12, 11.58], [7.92, 2.096, 10.021], [2.058, 3.404, 5.591], [9.74, 7.282, 9.181], [9.642, 6.128, 10.32], [7.124, 8.75, 9.936], [4.563, 2.6, 8.479], [2.407, 8.107, 11.607], [2.288, 5.336, 11.601], [2.408, 10.285, 17.076], [5.439, 8.671, 7.974], [4.557, 1.198, 13.653], [3.94, 5.146, 5.452], [1.858, 6.798, 5.861], [2.555, 5.422, 10.003], [4.308, 0.776, 6.151], [3.082, 9.946, 15.636], [0.851, 8.368, 11.995], [6.03, 9.64, 9.124], [7.02, 7.79, 6.068], [5.496, 0.043, 13.001], [3.579, 1.561, 12.415], [7.302, 1.797, 8.537], [9.863, 8.701, 9.926], [4.41, 7.724, 5.706], [0.564, 7.515, 6.538], [9.796, 8.862, 11.561], [9.622, 7.086, 5.91], [4.414, 2.258, 5.402], [3.07, 2.465, 11.217], [8.869, 7.21, 15.931], [1.221, 1.483, 9.023], [6.127, 2.892, 8.577], [3.434, 6.524, 6.188], [5.52, 2.42, 14.094], [3.928, 3.719, 7.525], [5.436, 10.142, 5.793], [4.317, 1.161, 7.742], [8.194, 6.815, 6.662], [3.628, 3.622, 5.936], [8.135, 2.38, 7.253], [3.584, 7.93, 18.393], [0.884, 2.815, 6.52], [3.536, 6.479, 7.798], [10.127, 1.694, 9.182], [1.424, 10.497, 6.599], [8.848, 4.271, 8.766], [2.868, 0.084, 5.863], [5.616, 8.594, 6.357], [9.958, 3.578, 11.033], [0.703, 9.109, 6.281], [8.625, 7.894, 12.133], [2.813, 3.867, 12.01], [5.053, 10.106, 10.345], [10.112, 3.799, 6.432], [4.098, 2.686, 10.01], [3.523, 6.623, 9.399], [1.507, 2.741, 8.036], [5.035, 6.518, 9.956], [0.169, 8.584, 17.036], [4.919, 9.521, 11.89], [0.786, 5.436, 12.191], [5.291, 3.441, 19.62], [9.354, 9.789, 19.008], [10.101, 0.68, 23.068], [8.354, 10.064, 22.782], [9.994, 1.033, 20.971], [6.602, 9.742, 24.593], [8.352, 7.341, 22.589], [8.349, 2.091, 22.582], [0.323, 0.07, 17.574], [1.451, 3.679, 19.836], [8.604, 3.581, 20.276], [4.851, 8.595, 24.171], [6.516, 8.291, 17.38], [1.424, 0.23, 19.284], [1.35, 8.596, 24.174], [1.35, 4.818, 22.784], [4.549, 0.694, 18.725], [4.85, 10.065, 22.779], [8.35, 3.342, 24.168], [5.928, 5.777, 15.936], [8.352, 4.816, 22.782], [9.739, 9.294, 14.419], [8.394, 8.603, 17.442], [3.102, 2.049, 24.538], [3.106, 7.301, 24.546], [10.123, 5.957, 20.842], [6.601, 5.93, 23.073], [3.092, 1.044, 20.954], [8.414, 1.782, 19.776], [5.073, 5.951, 18.504], [4.849, 4.817, 22.783], [6.598, 7.302, 24.541], [6.6, 2.05, 24.536], [9.933, 3.82, 16.495], [9.974, 1.837, 18.344], [4.847, 7.342, 22.586], [0.307, 1.286, 15.941], [4.849, 2.091, 22.582], [10.097, 2.048, 24.541], [1.35, 10.066, 22.781], [3.1, 0.68, 23.067], [1.348, 7.344, 22.592], [8.686, 5.028, 12.669], [8.179, 5.496, 20.015], [8.352, 8.594, 24.172], [5.927, 4.176, 17.923], [3.1, 9.742, 24.594], [1.347, 2.093, 22.584], [4.849, 3.342, 24.168], [10.102, 9.741, 24.597], [10.098, 7.299, 24.55], [1.412, 5.746, 19.835], [10.1, 5.932, 23.076], [1.25, 1.852, 20.493], [1.349, 3.344, 24.17], [6.603, 0.679, 23.066], [3.1, 5.932, 23.075], [8.805, 2.124, 16.493], [8.701, 7.409, 19.219], [3.129, 6.012, 20.849], [6.77, 0.943, 20.778], [4.985, 1.693, 20.346], [4.718, 7.048, 20.234], [4.779, 7.373, 16.917], [6.6, 4.49, 24.596], [6.503, 6.131, 20.904], [7.378, 2.406, 17.92], [7.634, 5.146, 18.213], [8.697, 0.022, 16.787], [10.1, 4.489, 24.598], [3.256, 9.798, 19.096], [3.099, 4.49, 24.598], [9.943, 8.456, 20.494], [4.373, 8.947, 20.499], [1.924, 4.083, 15.187], [10.464, 0.612, 13.826], [5.68, 8.118, 12.236], [6.153, 4.952, 13.148], [1.314, 5.502, 17.862], [3.339, 9.293, 12.175], [2.923, 6.676, 12.282], [4.309, 8.959, 15.779], [7.738, 3.941, 15.035], [3.911, 4.666, 14.944], [4.348, 3.722, 16.669], [1.13, 7.85, 19.616], [8.73, 1.66, 14.324], [3.365, 6.403, 15.728], [9.658, 10.424, 11.965], [7.471, 6.015, 14.637], [0.415, 7.815, 15.213], [1.313, 3.613, 17.087], [3.599, 0.8, 14.876], [7.273, 3.176, 13.16], [6.842, 7.043, 11.002], [1.826, 9.372, 14.729]]}, "structure_after_r2SCAN": {"cell_angstrom": [10.5, 10.5, 30.0], "elements": "O Si O O O O Si O O O Si O O Si O O Si Si Si O O Si O O O Si Si O Si O O O Si O O Si Si O O Si O Si O Si O O O O Si Si O O Si O O Si O O Si O O O O O O O Si O O O Si O O O Hf O O O O O Hf O O Hf O O Hf O O O Hf O O O Hf O O O Hf O Hf O O O O O O O O O O O Hf O O Hf Hf Hf O O Hf O O Hf Hf Hf Hf Hf Hf Hf O O O Hf Hf Hf O O O O O O Hf O Po O O Po O O O O O O O Po O O O O O Po Po Po O Po Po O", "tags": "010010001011001101110100101100110100100110001000000100100001011101101111112212221112112212212112212111222112122222112122222121222111111121111212111111111111111111111111", "positions_angstrom": [[7.891, 5.193, 6.541], [9.279, 2.95, 9.741], [6.822, 0.282, 8.271], [1.609, 0.13, 8.221], [1.785, 1.752, 10.496], [0.536, 1.276, 6.1], [8.693, 3.921, 7.205], [8.406, 7.182, 8.242], [2.823, 7.987, 10.018], [0.491, 7.145, 8.134], [9.921, 5.148, 11.577], [7.92, 2.108, 10.019], [2.058, 3.404, 5.591], [9.74, 7.282, 9.181], [9.601, 6.145, 10.334], [7.143, 8.793, 9.948], [4.563, 2.6, 8.479], [2.489, 8.154, 11.616], [2.379, 5.38, 11.57], [2.425, 10.845, 16.969], [5.439, 8.671, 7.974], [4.551, 1.519, 13.523], [3.94, 5.146, 5.452], [1.858, 6.798, 5.861], [2.665, 5.449, 9.987], [4.308, 0.776, 6.151], [3.087, 10.498, 15.538], [0.93, 8.411, 12.003], [6.03, 9.64, 9.124], [7.02, 7.79, 6.068], [5.497, 0.31, 12.981], [3.457, 1.525, 12.335], [7.302, 1.797, 8.537], [9.905, 8.697, 9.923], [4.41, 7.724, 5.706], [0.564, 7.515, 6.538], [9.899, 8.976, 11.548], [9.622, 7.086, 5.91], [4.414, 2.258, 5.402], [3.038, 2.509, 11.181], [8.83, 7.928, 15.91], [1.221, 1.483, 9.023], [6.127, 2.892, 8.577], [3.434, 6.524, 6.188], [5.367, 2.899, 13.633], [3.928, 3.719, 7.525], [5.436, 10.142, 5.793], [4.317, 1.161, 7.742], [8.194, 6.815, 6.662], [3.628, 3.622, 5.936], [8.135, 2.38, 7.253], [3.703, 8.66, 18.315], [0.884, 2.815, 6.52], [3.536, 6.479, 7.798], [10.124, 1.702, 9.162], [1.424, 10.497, 6.599], [8.848, 4.271, 8.766], [2.868, 0.084, 5.863], [5.616, 8.594, 6.357], [9.929, 3.595, 11.045], [0.703, 9.109, 6.281], [8.714, 8.049, 12.184], [2.855, 3.901, 11.996], [5.066, 10.155, 10.343], [10.112, 3.799, 6.432], [4.088, 2.702, 9.997], [3.624, 6.665, 9.4], [1.507, 2.741, 8.036], [5.116, 6.596, 10.008], [0.151, 9.35, 16.989], [4.959, 9.685, 11.935], [0.874, 5.483, 12.093], [5.413, 4.178, 19.575], [9.432, 10.668, 18.923], [10.256, 1.572, 22.907], [8.509, 10.956, 22.62], [10.204, 1.918, 20.782], [6.757, 10.634, 24.432], [8.507, 8.232, 22.428], [8.504, 2.983, 22.421], [0.399, 0.859, 17.453], [1.587, 4.622, 19.566], [8.848, 4.421, 20.077], [5.005, 9.486, 24.009], [6.533, 9.016, 17.41], [1.565, 1.281, 19.041], [1.505, 9.488, 24.013], [1.505, 5.71, 22.623], [4.628, 1.439, 18.56], [5.005, 10.957, 22.618], [8.505, 4.234, 24.007], [6.138, 6.426, 15.902], [8.506, 5.707, 22.62], [9.707, 9.832, 14.363], [8.399, 9.369, 17.402], [3.257, 2.941, 24.376], [3.26, 8.192, 24.385], [10.306, 6.844, 20.667], [6.756, 6.821, 22.912], [3.209, 1.896, 20.794], [8.566, 2.601, 19.674], [5.126, 6.638, 18.431], [5.003, 5.709, 22.621], [6.752, 8.193, 24.38], [6.755, 2.942, 24.374], [9.704, 4.647, 16.057], [9.998, 2.689, 18.029], [5.002, 8.234, 22.425], [0.274, 1.913, 15.707], [5.003, 2.983, 22.42], [10.252, 2.94, 24.379], [1.505, 10.958, 22.62], [3.255, 1.572, 22.906], [1.502, 8.236, 22.43], [8.897, 5.127, 12.789], [8.333, 6.323, 19.884], [8.507, 9.486, 24.011], [6.011, 4.889, 17.868], [3.254, 10.634, 24.433], [1.502, 2.985, 22.423], [5.004, 4.234, 24.006], [10.257, 10.632, 24.436], [10.253, 8.19, 24.389], [1.532, 6.701, 19.633], [10.255, 6.824, 22.914], [1.438, 2.814, 20.351], [1.504, 4.236, 24.009], [6.757, 1.57, 22.905], [3.254, 6.824, 22.913], [8.703, 2.71, 16.307], [8.825, 8.264, 19.149], [3.226, 6.901, 20.687], [6.948, 1.751, 20.634], [5.126, 2.397, 20.198], [4.858, 7.901, 20.123], [4.883, 8.016, 16.849], [6.755, 5.382, 24.434], [6.659, 6.969, 20.738], [7.431, 3.142, 17.842], [7.735, 5.92, 18.093], [8.632, 0.728, 16.664], [10.255, 5.381, 24.436], [3.313, 10.577, 18.973], [3.253, 5.382, 24.436], [10.065, 9.343, 20.398], [4.506, 9.817, 20.348], [1.93, 4.762, 15.099], [10.452, 1.066, 13.653], [5.789, 8.34, 12.338], [6.456, 5.585, 13.212], [1.053, 6.468, 17.628], [3.402, 9.332, 12.213], [3.008, 6.708, 12.284], [4.302, 9.494, 15.622], [7.4, 4.029, 15.088], [3.941, 5.223, 14.928], [4.473, 4.33, 16.61], [1.281, 8.842, 19.495], [8.709, 2.121, 14.054], [3.481, 6.954, 15.719], [9.859, 10.565, 11.834], [7.872, 6.183, 14.964], [0.409, 8.446, 15.254], [1.02, 4.537, 16.929], [3.671, 1.358, 14.851], [7.245, 3.61, 13.076], [6.901, 7.191, 11.182], [1.8, 9.967, 14.638]]}, "run_times": ["melt and quench of 2 cells with the learned potential PET-MAD, 64 runs (168 atoms): 2,073 to 5,626 s each on 4 vCPUs (AMD EPYC, Intel Xeon).", "r²SCAN relaxation, 128 runs (168 atoms): 518 to 2,267 s each on 16 vCPUs (AMD EPYC, Intel Xeon).", "HSE06 single point, 4 runs (168 atoms): 678 to 897 s each on 16 vCPUs (AMD EPYC)."]}